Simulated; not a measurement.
{"formula": "LaCrAsO", "space_group": "P4/nmm", "property": "plasma frequency and Fermi velocity", "method": {"name": "r²SCAN", "program": "The DFT code and BoltzTraP2 26.3.1", "known_error": "In our tests on 28 metals, its plasma frequencies missed the measured ones by 13% in the median and were mostly too high, most of all in the magnets Fe and FeSn, at 1.7 and 2.6 times the measured."}, "notes": ["BoltzTraP2 interpolated the bands from 459 irreducible k-points. The sums over the Fermi surface are at 300 K, without spin–orbit coupling. The plasma frequency is Drude's, unscreened. All electrons are taken to have one mean free path λ, which isn't calculated. Correlations that make electrons heavier are left out.", "These are the figures of the magnetic order that is given, and can change much with that order.", "The remaining notes are on the crystal's structure and ground state.", "r²SCAN can give a metal moments that are too large, or that the real one lacks, and can choose the wrong order."], "values": {"plasma_frequency_eV": 2.4, "rms_fermi_velocity_1e5_m_per_s": 2.78, "resistivity_times_mean_free_path_1e-16_ohm_m2": 25.8, "lowest_plasma_frequency_eV": 0.35, "highest_plasma_frequency_eV": 2.93, "resistivity_times_mean_free_path_along_best_axis_1e-16_ohm_m2": 17.4, "resistivity_times_mean_free_path_along_worst_axis_1e-16_ohm_m2": 800}, "structure": {"origin_choice": 2, "cell": {"a": 4.074, "c": 9.11}, "sites": [["La", "2c", 0.25, 0.25, 0.3658], ["Cr", "2a", 0.75, 0.25, 0], ["As", "2c", 0.25, 0.25, 0.8347], ["O", "2b", 0.75, 0.25, 0.5]], "relaxed_in": "r²SCAN", "starting_structure": "a measured one from the Crystallography Open Database"}, "ground_state": {"method": "r²SCAN", "program": "dft", "energy_above_hull_meV_per_atom": 0, "magnetic_order": "antiferromagnetic"}, "notes_on_the_results": {"notes": ["The plasma frequency is 2.93 eV in the ab plane and 0.35 along c, with a root mean square of 2.40.", "The resistivity times λ is 17.4 × 10⁻¹⁶ Ω m² in the ab plane and 800 along c, with a harmonic mean of 25.8."]}, "run_times": {"this_property": ["r²SCAN single point with band energies, 7 runs (16 atoms, 288 k-points, spin-polarised): from 64 s (bands at 40 k-points) to 2.2 min (bands at 320 k-points) on 16 vCPUs (AMD EPYC), summing to 9.8 min.", "BoltzTraP2, band interpolation and Boltzmann transport, 4 runs (16 atoms, 12 bands): from 2 s (40 irreducible k-points) to 3 s (459 irreducible k-points) on 4 vCPUs (AMD EPYC), summing to 10 s.", "Together these used 2.6 vCPU-hours."]}}